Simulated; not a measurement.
{"formula": "CaCo4B", "space_group": "P6/mmm", "property": "relaxed structure and formation energy", "method": {"name": "r²SCAN", "program": "dft", "known_error": "On magnetic metals in our tests, it missed measured formation enthalpies by 0.08 eV per atom and volumes by 2% on average. Its competing phases and elements may have used any of our builds. Put on one zero, their energies agreed within 0.13 meV per atom in nine of ten, but about one magnetic run in fifty ended in another state."}, "notes": ["A learned potential took the relaxation's first steps, and DFT finished it. No distortion of lower symmetry was looked for, except any that an order of spins or orbitals brings, so the crystal may be unstable against one.", "The hull is built from a list of measured and predicted phases of these elements, in the same method. Most of those were relaxed by a learned potential and then loosely by DFT, which in a few left the potential's cell as it was.", "In our tests the cohesive energies of 22 transition metals missed by 0.4 eV per atom on average, and a compound carries its elements' errors in proportion.", "The states at the Fermi level are averaged over about 0.1 eV.", "A label such as Ca1 counts that element's sites, in the structure's order.", "The formation energy is relative to fcc Ca, ferromagnetic fcc Co (lower in r²SCAN than its usual form) and α-rhombohedral B.", "Our list of phases has no other structure of this formula, so none was compared.", "r²SCAN puts the magnetic metals Cr, Fe and Co too low in energy beside many of their compounds, so one that has been made can seem unstable, most of all where that element is among its competing phases. In our tests, the formation energies of CoSb, Co₂P, Zr₂Co, HfCo₂, FeGe, FeSi and Cr₃Si lay about 0.1 to 0.2 eV per atom above measured ones, but those of Pt's alloys with Cr or Fe (CrPt₃, FePt, FePt₃ and Fe₃Pt) lay about as far below.", "r²SCAN can give a metal moments that are too large, or that the real one lacks, and can choose the wrong order."], "structure": {"cell": {"a": 5.096, "c": 6.713}, "sites": [["Ca", "1a", 0, 0, 0], ["Ca", "1b", 0, 0, 0.5], ["Co", "2c", "1/3", "2/3", 0], ["Co", "6i", 0.5, 0, 0.2866], ["B", "2d", "1/3", "2/3", 0.5]], "relaxed_in": "r²SCAN", "before_relaxation": {"source": "a calculated one from the Alexandria database", "space_group": "P6/mmm", "cell": {"a": 5.091, "c": 6.696}, "sites": [["Ca", "1a", 0, 0, 0], ["Ca", "1b", 0, 0, 0.5], ["Co", "2c", "1/3", "2/3", 0], ["Co", "6i", 0.5, 0, 0.2903], ["B", "2d", "1/3", "2/3", 0.5]]}}, "values": {"formation_energy_eV_per_atom": -0.038, "energy_above_hull_meV_per_atom": 118, "cohesive_energy_eV_per_atom": 4.57, "band_gap_eV": 0.0, "states_at_fermi_level_per_eV_per_atom": 1.06, "unenhanced_sommerfeld_coefficient_mJ_per_K2_per_mol_of_atoms": 2.5, "density_g_per_cm3": 6.3, "volume_Å3_per_atom": 12.58, "magnetic_order": "antiferromagnetic", "kind_of_order_is_decided_in_this_method": true, "net_moment_μB_per_formula_unit": 0.0, "dimensions_of_bonding": 3, "is_polar": false, "nearest_neighbours_Å": {"Co–B": 2.05, "Co–Co": 2.42, "Ca–Co": 2.92}, "neighbours": {"Ca1": "18 Co (6 at 2.94 and 12 at 3.19 Å) and 2 Ca at 3.36 Å", "Ca2": "12 Co at 2.92 Å, 6 B at 2.94 Å and 2 Ca at 3.36 Å", "Co1": "9 Co (6 at 2.42 and 3 at 2.94 Å) and 3 Ca at 2.94 Å", "Co2": "2 B at 2.05 Å (92° apart), 6 Co (2 at 2.42 and 4 at 2.55 Å) and 4 Ca (2 at 2.92 and 2 at 3.19 Å) [1 more Co at 2.87 Å]", "B": "6 Co at 2.05 Å and 3 Ca at 2.94 Å"}, "lowest_mixture_of_other_formulas": [{"formula": "CaCoB", "space_group": "P4/nmm", "share_of_atoms": 0.5, "formation_energy_eV_per_atom": -0.312, "structure_is_from": "OQMD"}, {"formula": "Co", "share_of_atoms": 0.5}], "energy_above_that_mixture_meV_per_atom": 118}, "notes_on_the_results": {"notes": ["The relaxed crystal is itself among the listed phases, one built by analogy with a form of CaNi₄B."]}, "run_times": {"relaxation_and_ground_state": ["The learned potential PET-OMat, first guess at the structure, which DFT may not use (12 atoms): 8 s on 4 vCPUs (AMD EPYC).", "r²SCAN single point, 5 runs (12 atoms): from 13 s (384 k-points, light settings) to 40 s (384 k-points, spin-polarised, light settings) on 4 vCPUs (Intel Xeon), summing to 2.5 min.", "r²SCAN single point, 18 runs (spin-polarised): from 9 s (24 atoms, 192 k-points, light settings) to 2.1 min (12 atoms, 384 k-points, light settings) on 16 vCPUs, summing to 17 min.", "r²SCAN relaxation, 2 runs (spin-polarised, 6 steps): 31 s (12 atoms, 384 k-points) and 48 s (24 atoms, 192 k-points) on 16 vCPUs (Intel Xeon).", "r²SCAN single point, 2 runs (12 atoms, 384 k-points, spin-polarised, light settings): 82 s to 3.0 min each on 4 vCPUs (Intel Xeon).", "r²SCAN single point, 4 runs (spin-polarised, light settings): from 16 s (24 atoms, 192 k-points) to 6.8 min (12 atoms, 384 k-points) on 16 vCPUs, summing to 16 min.", "r²SCAN relaxation, with its SCF unconverged (12 atoms, 384 k-points, spin-polarised): 5.1 min on 16 vCPUs (Intel Xeon).", "r²SCAN relaxation (12 atoms, 384 k-points, spin-polarised, 13 steps): 63 min on 16 vCPUs (Intel Xeon).", "r²SCAN single point with band energies (24 atoms, 400 k-points, bands at 87 k-points, spin-polarised): 55 s on 16 vCPUs (Intel Xeon).", "Together these used 28 vCPU-hours."]}}